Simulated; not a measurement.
{"fragment": "CH3CO", "formula": "C2H3O", "face": "δ-Ni₂Si(100)", "about": "Part of a network of reactions for the thermal atomic layer deposition of Ni2Si on itself. The slab was cut from the crystal at rev-vdW-DF2's lattice (a = 5.016, b = 3.715, c = 7.040 Å), and is 6.9 Å thick, with its lowest 44% of atoms held and Ni outermost. In rev-vdW-DF2 it had the lowest surface energy, by only 1 to 3%, of 57 endings of 9 low-index faces that aren't polar, each in its smallest cell, at chemical potentials midway between those of the film's equilibria with its two neighbouring solids. In rev-vdW-DF2's tests of this slab with Cl, CO and an adatom, a finer k-mesh than the energies' moved an energy of adsorption by up to 0.007 eV (0.5%), a wider cell (where the site was the same) by 0.009 eV (0.7%), and more held layers by 0.07 eV (5.0%), where the percentages are of those energies' mean size. The film is taken to be this form of the crystal, though it may grow in another, or be amorphous.", "method": "Plane-wave PAW DFT. rev-vdW-DF2 made the structures and vibrations, from starts that learned potentials proposed, and r²SCAN+rVV10, optB88-vdW and RPBE are single points on those structures. optB88-vdW is close kin to rev-vdW-DF2, so their agreement shows little, and RPBE has no dispersion, so it binds large fragments too weakly. A star marks what is adsorbed. Each fragment is alone in its cell on a clean face, where a film that grows is crowded and rough. Energies are electronic, with no zero-point energy unless they say so. The slab is Ni48Si24, with its lowest 32 atoms held, in a cell of 1.05 nm² by 22.5 Å, with a dipole correction. Its k-mesh is 2×2 shifted for structures and 3×3 for energies, which are extrapolated from a Gaussian smearing of 0.2 eV. Each energy had a search for lower electronic states. rev-vdW-DF2's also tested for a magnet, and the other methods have spin only where it found one. Free molecules and solids were relaxed in rev-vdW-DF2 too, in cells and meshes of their own, and each method has one cutoff for them and the slab. Atoms count as bonded within 1.22 times the sum of their covalent radii plus 0.1 Å, and hollows of different stacking aren't told apart. Wavenumbers are with the slab held still, so by the reduced mass the stretch of a bond to one of its atoms is too low, by up to about half where that atom is much the lighter.", "search": "The learned potential PET-MAD relaxed 112 starts, which were made by docking it at random sites. It then tried 64 changes to the lowest. Another learned potential relaxed 144 more starts. DFT relaxed 2 of the proposed structures.", "known_errors": ["Against 9 binding energies of H, O and small molecules on Ru, Rh and Ir, derived from measurements, the mean absolute error was 0.33 eV (29% of the mean size) in rev-vdW-DF2, 0.49 (43%) in r²SCAN+rVV10, 0.33 (29%) in optB88-vdW and 0.29 (25%) in RPBE. In rev-vdW-DF2, all of them were too strong. RPBE's error is mostly that of NH₃ and two alkanes, which it binds too weakly or not at all. In rev-vdW-DF2, 7 differences between them of over 0.2 eV (0.61 on average) were 25% off, and 100% had the right sign. So rev-vdW-DF2 missed our pass mark (0.2 eV and 25%, with differences under 50% off and 85% right in sign). Trends between faces are barely tested. No measured case had a halogen, a precursor or a large ligand, or was on Mo or a compound.", "A random 75 early fragments were searched again, about three times as hard and from another seed. In rev-vdW-DF2 that found a state over 0.1 eV lower (3% of a mean formation energy) in 6 of them, by at most 0.8 eV. The larger ones among them had had about 50 to 65 starts on PET-MAD, where later ones have 112."], "formation_energy_eV": {"reaction": "2 CH4(g) + H2O(g) → CH3CO* + 3.5 H2(g)", "rev-vdW-DF2": 1.64, "r²SCAN+rVV10": 1.78, "optB88-vdW": 1.59, "RPBE": 2.45, "range": "0.86 eV, 46% of their mean size (0.19 eV without RPBE)", "signs": "agree"}, "in_rev-vdW-DF2": {"bonded": "C to 1 Ni; O to 1 Ni", "bonds_to_the_slab_Å": {"C5–Ni(s)": [1.88], "O6–Ni(s)": [1.97]}, "own_bonds_Å": {"C1–H2": 1.1, "C1–H3": 1.1, "C1–H4": 1.1, "C1–C5": 1.51, "C5–O6": 1.25}, "bader_charge_e": -0.32, "bader_charges_e": {"C1": 0.0, "H2": 0.04, "H3": 0.04, "H4": 0.03, "C5": 0.67, "O6": -1.1}, "work_function_eV": {"clean": 4.95, "with_it": 4.64}, "d_band_centre_of_the_bonded_atoms_when_clean_eV": -1.33, "largest_move_of_a_slab_atom_Å": 0.29, "wavenumbers_cm-1": "60 78 147 158 237 327 444 591 897 951 1054 1309 1388 1411 1439 2932 2999 3040", "poses_and_their_eV_above_it_on_the_structures_mesh": [["C to 1 Ni; O to 1 Ni", 0.0], ["C to 1 Ni; O to 1 Ni", 0.2]], "structure_Å": "C1 0.00 0.00 2.90; H2 -0.67 -0.86 3.06; H3 -0.12 0.70 3.74; H4 1.03 -0.37 2.85; C5 -0.41 0.66 1.60; O6 -1.31 1.53 1.66; Ni(s) 0.46 0.05 0.05; Ni(s) -2.06 2.40 0.07"}, "run_times": ["a search for a fragment's poses with the learned potential PET-MAD (78 atoms): 438 s on 16 vCPUs (AMD EPYC).", "relaxations with a learned potential, and not DFT (78 atoms): 18 s on one shared H100.", "rev-vdW-DF2 relaxation of a slab, 3 runs (72 to 78 atoms): 23 to 381 s each on 16 vCPUs (AMD EPYC, Intel Xeon).", "rev-vdW-DF2 single point on a slab, with a search for lower electronic states, 3 runs (72 to 78 atoms): 21 to 240 s each on 16 vCPUs (AMD EPYC).", "r²SCAN+rVV10 single point on a slab, with a search for lower electronic states, 2 runs (72 to 78 atoms): 89 to 124 s each on 16 vCPUs (AMD EPYC).", "optB88-vdW single point on a slab, with a search for lower electronic states, 2 runs (72 to 78 atoms): 32 to 43 s each on 16 vCPUs (AMD EPYC).", "RPBE single point on a slab, with a search for lower electronic states, 2 runs (72 to 78 atoms): 26 to 47 s each on 16 vCPUs (AMD EPYC, Intel Xeon).", "rev-vdW-DF2 force constants of an adsorbate by finite differences in the DFT code (78 atoms): 443 s on 16 vCPUs (AMD EPYC)."]}